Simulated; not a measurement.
{"fragment": "CHCHCHCHCC", "formula": "C6H4", "face": "tetragonal WSi₂(112)", "about": "Part of a network of reactions for the thermal atomic layer deposition of WSi2 on itself. The slab was cut from the crystal at rev-vdW-DF2's lattice (a = 3.226, c = 7.858 Å), and is 8.4 Å thick, with its lowest 57% of atoms held and Si outermost. In rev-vdW-DF2 it had the lowest surface energy of 19 endings of 9 low-index faces that aren't polar, each in its smallest cell, at chemical potentials midway between those of the film's equilibria with its two neighbouring solids. In rev-vdW-DF2's tests of this slab with Cl, CO and an adatom, a finer k-mesh than the energies' moved an energy of adsorption by up to 0.005 eV (0.3%), a wider cell (where the site was the same) by 0.04 eV (2.4%), and more held layers by 0.09 eV (5.5%), where the percentages are of those energies' mean size. Its outer atoms shift off their symmetric places, in patterns that lie within 0.02 eV a cell of one another. The film is taken to be this form of the crystal, though it may grow in another, or be amorphous.", "method": "Plane-wave PAW DFT. rev-vdW-DF2 made the structures and vibrations, from starts that learned potentials proposed, and r²SCAN+rVV10, optB88-vdW and RPBE are single points on those structures. optB88-vdW is close kin to rev-vdW-DF2, so their agreement shows little, and RPBE has no dispersion, so it binds large fragments too weakly. A star marks what is adsorbed. Each fragment is alone in its cell on a clean face, where a film that grows is crowded and rough. Energies are electronic, with no zero-point energy unless they say so. The slab is W24Si60, with its lowest 48 atoms held, in a cell of 1.24 nm² by 25 Å, with a dipole correction. Its k-mesh is 2×2 shifted for structures and 3×3 for energies, which are extrapolated from a Gaussian smearing of 0.2 eV. Each energy had a search for lower electronic states. rev-vdW-DF2's also tested for a magnet, and the other methods have spin only where it found one. Free molecules and solids were relaxed in rev-vdW-DF2 too, in cells and meshes of their own, and each method has one cutoff for them and the slab. Atoms count as bonded within 1.22 times the sum of their covalent radii plus 0.1 Å, and hollows of different stacking aren't told apart. Wavenumbers are with the slab held still, so by the reduced mass the stretch of a bond to one of its atoms is too low, by up to about half where that atom is much the lighter.", "search": "The learned potential PET-MAD relaxed 112 starts, which were made by docking it at random sites. It then tried 96 changes to the lowest. Another learned potential relaxed 144 more starts. DFT relaxed 3 of the proposed structures.", "known_errors": ["Against 9 binding energies of H, O and small molecules on Ru, Rh and Ir, derived from measurements, the mean absolute error was 0.33 eV (29% of the mean size) in rev-vdW-DF2, 0.49 (43%) in r²SCAN+rVV10, 0.33 (29%) in optB88-vdW and 0.29 (25%) in RPBE. In rev-vdW-DF2, all of them were too strong. RPBE's error is mostly that of NH₃ and two alkanes, which it binds too weakly or not at all. In rev-vdW-DF2, 7 differences between them of over 0.2 eV (0.61 on average) were 25% off, and 100% had the right sign. So rev-vdW-DF2 missed our pass mark (0.2 eV and 25%, with differences under 50% off and 85% right in sign). Trends between faces are barely tested. No measured case had a halogen, a precursor or a large ligand, or was on Mo or a compound.", "A random 75 early fragments were searched again, about three times as hard and from another seed. In rev-vdW-DF2 that found a state over 0.1 eV lower (3% of a mean formation energy) in 6 of them, by at most 0.8 eV. The larger ones among them had had about 50 to 65 starts on PET-MAD, where later ones have 112."], "first_starts_that_became_something_else_on_PET-MAD": {"[CH][CH][CH]1[C]2[C][CH]21*": 1, "cyclo[CCCHCHCHCH]*": 1, "CHCHCHCCC* + H*": 1, "cyclo[C(C)CHCHCHCH]*": 1, "others": 1}, "formation_energy_eV": {"reaction": "6 CH4(g) → CHCHCHCHCC* + 10 H2(g)", "rev-vdW-DF2": 7.03, "r²SCAN+rVV10": 7.91, "optB88-vdW": 6.85, "RPBE": 8.74, "range": "1.89 eV, 25% of their mean size (1.06 eV without RPBE)", "signs": "agree"}, "in_rev-vdW-DF2": {"bonded": "C to 2 Si and 1 W; C to 1 Si and 1 W; C to 1 Si", "bonds_to_the_slab_Å": {"C1–Si(s)": [1.84, 1.88], "C1–W(s)": [2.26], "C2–Si(s)": [1.9], "C2–W(s)": [2.47], "C9–Si(s)": [1.84]}, "own_bonds_Å": {"C1–C2": 1.43, "C2–C3": 1.45, "C3–C5": 1.37, "C5–C7": 1.42, "C7–C9": 1.37}, "bader_charge_e": -3.06, "bader_charges_e": {"C1": -1.58, "C2": -0.74, "C3": -0.03, "C5": -0.01, "C7": -0.01, "C9": -0.77}, "work_function_eV": {"clean": 4.63, "with_it": 4.35}, "d_band_centre_of_the_bonded_atoms_when_clean_eV": -0.31, "largest_move_of_a_slab_atom_Å": 0.87, "poses_and_their_eV_above_it_on_the_structures_mesh": [["C to 2 Si and 1 W; C to 1 Si and 1 W; C to 1 Si", 0.0], ["C to 2 Si and 1 W; C to 1 Si and 1 W (×2); C to 1 Si", 0.11], ["C to 2 Si and 1 W; C to 1 Si and 1 W; C to 1 Si", 0.17]], "structure_Å": "C1 0.00 0.00 0.54; C2 -1.16 -0.50 1.22; C3 -1.73 0.31 2.27; H4 -1.14 1.19 2.55; C5 -2.84 0.04 3.03; H6 -3.09 0.74 3.83; C7 -3.65 -1.12 2.89; H8 -4.44 -1.27 3.64; C9 -3.49 -2.06 1.90; H10 -4.14 -2.93 1.90; W(s) -1.45 -0.04 -1.19; Si(s) 1.15 -1.01 -0.49; Si(s) 0.13 1.83 0.10; Si(s) -2.22 -1.93 0.57"}, "notes_on_the_results": {"doubts": ["It moves an atom of the slab by 0.87 Å, so it doesn't simply lie on the face as that was cut."]}, "run_times": ["a search for a fragment's poses with the learned potential PET-MAD (94 atoms): 656 s on 16 vCPUs (AMD EPYC).", "relaxations with a learned potential, and not DFT (94 atoms): 22 s on one shared H100.", "rev-vdW-DF2 relaxation of a slab, 4 runs (84 to 94 atoms): 26 to 175 s each on 16 vCPUs (AMD EPYC, Intel Xeon).", "rev-vdW-DF2 single point on a slab, with a search for lower electronic states, 3 runs (84 to 94 atoms): 16 to 211 s each on 16 vCPUs (AMD EPYC).", "r²SCAN+rVV10 single point on a slab, with a search for lower electronic states, 2 runs (84 to 94 atoms): 82 to 206 s each on 16 vCPUs (AMD EPYC, Intel Xeon).", "optB88-vdW single point on a slab, with a search for lower electronic states, 2 runs (84 to 94 atoms): 29 to 196 s each on 16 vCPUs (AMD EPYC, Intel Xeon).", "RPBE single point on a slab, with a search for lower electronic states, 2 runs (84 to 94 atoms): 19 to 31 s each on 16 vCPUs (AMD EPYC).", "rev-vdW-DF2 force constants of an adsorbate by finite differences in the DFT code, 2 runs (94 atoms): 353 to 390 s each on 16 vCPUs (AMD EPYC)."]}